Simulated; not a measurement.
{"formula": "KB3H8", "space_group": "P2_1/m", "property": "relaxed structure and formation energy", "method": {"name": "r²SCAN", "program": "dft", "known_error": "On compounds other than oxides and halides in our tests, it missed measured formation enthalpies by 0.06 eV per atom and volumes by 1.6% on average. Its competing phases and elements may have used any of our builds. Put on one zero, their energies agreed within 0.13 meV per atom in nine of ten, but about one magnetic run in fifty ended in another state."}, "notes": ["The hull is built from a list of measured and predicted phases of these elements, in the same method. Most of those were relaxed by a learned potential and then loosely by DFT, which in a few left the potential's cell as it was.", "The formation energy leaves out zero-point energy, which matters with so much hydrogen.", "A label such as B1 counts that element's sites, in the structure's order.", "The formation energy is relative to bcc K, α-rhombohedral B and H₂ molecules.", "The gap in r²SCAN is typically 20 to 30% too narrow, by our tests."], "values": {"formation_energy_eV_per_atom": -0.259, "energy_above_hull_meV_per_atom": 55, "cohesive_energy_eV_per_atom": 3.43, "band_gap_eV": 6.55, "gap_is_direct": false, "least_direct_gap_eV": 6.6, "density_g_per_cm3": 1.12, "volume_Å3_per_atom": 9.82, "magnetic_order": "none", "dimensions_of_bonding": 3, "is_polar": false, "nearest_neighbours_Å": {"B–H": 1.2, "K–H": 2.76}, "neighbours": {"K": "14 H at 2.76 to 3.15 Å", "B1": "4 H (2 at 1.20 and 2 at 1.46 Å) and 2 B at 1.77 Å (B–B–B 61°)", "B2": "3 H (2 at 1.21 and 1 at 1.26 Å) and 2 B at 1.77 and 1.79 Å (B–B–B 60°)", "H1, H2, H3 and H5": "1 B at 1.20 to 1.21 Å and 2 K at 2.76 to 3.08 Å", "H4": "2 B at 1.26 and 1.46 Å (81° apart) and 1 K at 3.15 Å"}, "shortest_distances_of_other_pairs_Å": {"K–B": 3.18}, "lowest_mixture_of_other_formulas": [{"formula": "K2B12H12", "space_group": "Fm-3", "share_of_atoms": 0.433, "formation_energy_eV_per_atom": -0.409, "structure_is_from": "the Materials Project"}, {"formula": "KBH4", "space_group": "P4_2/nmc", "share_of_atoms": 0.3, "formation_energy_eV_per_atom": -0.455, "structure_is_from": "the Materials Project"}, {"formula": "H2", "share_of_atoms": 0.267}], "energy_above_that_mixture_meV_per_atom": 55}, "measured": ["Measured at 221 K: a = 5.323 Å, b = 8.128 Å, c = 5.573 Å and β = 94.63° (Grinderslev et al., Dalton Transactions, 2019; COD 7701572). The relaxed volume is 1.9% smaller. In the measured cell, the relaxed fractional coordinates put every atom within 0.23 Å of its measured place.", "Measured: volume 10.01 Å³/atom (221 K, diffraction)."], "structure": {"cell": {"a": 5.204, "b": 8.036, "c": 5.648, "beta": 93.39}, "sites": [["K", "2e", 0.2301, 0.25, 0.3969], ["B", "2e", 0.6265, 0.25, 0.948], ["B", "4f", 0.2097, 0.6383, 0.2683], ["H", "2e", 0.3948, 0.25, 0.9264], ["H", "2e", 0.7154, 0.25, 0.1496], ["H", "4f", -0.0051, 0.5845, 0.2305], ["H", "4f", 0.329, 0.5741, 0.1034], ["H", "4f", 0.3224, 0.5874, 0.4464]], "relaxed_in": "r²SCAN", "before_relaxation": {"source": "a measured one from the Crystallography Open Database", "space_group": "P2_1/m", "cell": {"a": 5.323, "b": 8.128, "c": 5.573, "beta": 94.63}, "sites": [["K", "2e", 0.2, 0.25, 0.3653], ["B", "2e", 0.6251, 0.25, 0.9488], ["B", "4f", 0.2204, 0.6398, 0.2712], ["H", "2e", 0.3967, 0.25, 0.927], ["H", "2e", 0.7155, 0.25, 0.1544], ["H", "4f", 0.0086, 0.5864, 0.2329], ["H", "4f", 0.3318, 0.576, 0.1015], ["H", "4f", 0.3363, 0.5875, 0.4512]]}}, "notes_on_the_results": {"notes": ["DFT reaches this structure both by itself and after a learned potential has taken the relaxation's first steps. No distortion of lower symmetry was looked for, except any that an order of spins or orbitals brings, so the crystal may be unstable against one.", "Through its 4 H, B1 shares corners with 2 B (B–H–B 81°). Through its 3 H, B2 shares a corner with 1 B (B–H–B 81°). That count leaves out K.", "Another structure of this formula, a measured one (COD 7701573) in space group Cmcm, lies 1 meV per atom above the crystal, which counts as a tie, and has nearly the same volume.", "No moments survive from a start with parallel spins.", "The band gap is indirect, from the zone-boundary point k = (0.5, 0, −0.5) to a point near k = (0.33, 0.42, −0.44). The least direct gap lies at the zone-boundary point k = (0.5, 0, −0.5). Here k is in the reciprocal axes of the conventional cell."]}, "run_times": {"relaxation_and_ground_state": ["The learned potential PET-MAD, first guess at the structure, which DFT may not use (24 atoms): 15 s on 4 vCPUs (Intel Xeon).", "r²SCAN single point (24 atoms, 48 k-points, spin-polarised): 6 s on 16 vCPUs (Intel Xeon).", "r²SCAN single point (24 atoms, 36 k-points, spin-polarised): 11 s on 4 vCPUs (AMD EPYC).", "r²SCAN relaxation, 4 runs (24 atoms): from 7 s (168 k-points, 2 steps) to 10 s (24 k-points, 8 steps) on 16 vCPUs (AMD EPYC), summing to 36 s.", "r²SCAN single point with band energies, 2 runs (24 atoms, 36 k-points): 6 s (bands at 38 k-points) and 8 s (bands at 102 k-points) on 16 vCPUs (AMD EPYC).", "Together these used 17 vCPU-minutes."]}}